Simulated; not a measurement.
{"formula": "C14H16AlNS2", "space_group": "P-1", "property": "Bader charges", "method": {"name": "r²SCAN+rVV10, with Bader's analysis of the density", "program": "our DFT code", "known_error": "In our tests on over 100 crystals, our DFT code's and VASP's mean charges of an element differed by 0.01 e in the median, and by about 0.3 e at most, in perchlorates, where our DFT code's match a calculation with all the electrons."}, "notes": ["Sites are numbered by element in the order of the structure's list, and are given only where an element's atoms differ by 0.05 e or more.", "A Bader charge is not an oxidation state: in a salt it's usually smaller, and in an alloy it also counts how the atoms share the space.", "Our own script averages the atoms' charges, and gives any maximum of the density on a bond between two like atoms of a non-metal or metalloid to those atoms.", "The remaining notes are on the crystal's structure and ground state.", "In a crystal of molecules, the gap in r²SCAN+rVV10 was typically 35 to 45% narrower than by G₀W₀ in our tests."], "values": {"mean_charges_e": {"N": -1.43, "H": 0.03, "Al": 2.39, "C": -0.14, "S": 0.31}, "charges_of_unlike_sites_e": {"H1": 0.07, "H2": 0.09, "H3": -0.03, "H4": 0.08, "H5": -0.02, "H6": 0.1, "H7": -0.03, "H8": 0.07, "H9": 0.09, "H10": -0.01, "H11": -0.02, "H12": 0.11, "H13": -0.02, "H14": -0.04, "H15": -0.01, "H16": -0.02, "C1": -0.03, "C2": 0.43, "C3": -0.22, "C4": 0.47, "C5": 0.01, "C6": 0.01, "C7": -0.18, "C8": -0.03, "C9": -0.01, "C10": 0.02, "C11": -0.72, "C12": -0.28, "C13": -0.74, "C14": -0.72}, "mean_basin_volumes_Å3": {"N": 14.4, "H": 6.8, "Al": 4.8, "C": 11.7, "S": 26.1}}, "structure": {"cell": {"a": 8.129, "b": 8.98, "c": 10.216, "alpha": 88.42, "beta": 83.54, "gamma": 70.83}, "sites": [["N", "2i", 0.0511, 0.2191, 0.3869], ["H", "2i", 0.0179, 0.3682, 0.8842], ["H", "2i", 0.043, 0.9614, 0.813], ["H", "2i", 0.183, 0.1614, 0.0254], ["H", "2i", 0.2202, 0.4899, 0.2507], ["H", "2i", 0.214, 0.8529, 0.2618], ["H", "2i", 0.2047, 0.9207, 0.0281], ["H", "2i", 0.1863, 0.3377, 0.0911], ["H", "2i", 0.2701, 0.1473, 0.7894], ["H", "2i", 0.2941, 0.0654, 0.5571], ["H", "2i", 0.3571, 0.8424, 0.3805], ["H", "2i", 0.3847, 0.1899, 0.0388], ["H", "2i", 0.3819, 0.6241, 0.0604], ["H", "2i", 0.4368, 0.8231, 0.2128], ["H", "2i", 0.4319, 0.3216, 0.3291], ["H", "2i", 0.4181, 0.8628, 0.7142], ["H", "2i", 0.4751, 0.1725, 0.4469], ["Al", "2i", 0.2817, 0.1186, 0.2684], ["C", "2i", 0.0261, 0.3354, 0.7818], ["C", "2i", 0.0544, 0.2469, 0.5196], ["C", "2i", 0.0922, 0.6304, 0.4239], ["C", "2i", 0.0995, 0.6933, 0.6541], ["C", "2i", 0.1071, 0.5844, 0.2931], ["C", "2i", 0.1219, 0.8487, 0.8482], ["C", "2i", 0.154, 0.7097, 0.78], ["C", "2i", 0.1694, 0.2099, 0.7279], ["C", "2i", 0.1845, 0.164, 0.5976], ["C", "2i", 0.2098, 0.8273, 0.9617], ["C", "2i", 0.2524, 0.2098, 0.0893], ["C", "2i", 0.3073, 0.6728, 0.9793], ["C", "2i", 0.3252, 0.8885, 0.2827], ["C", "2i", 0.4553, 0.1952, 0.3433], ["S", "2i", 0.2411, 0.5624, 0.538], ["S", "2i", 0.2927, 0.5529, 0.8576]], "relaxed_in": "r²SCAN+rVV10", "starting_structure": "a measured one from the Crystallography Open Database"}, "ground_state": {"method": "r²SCAN+rVV10", "program": "our DFT code", "energy_above_hull_meV_per_atom": 232, "magnetic_order": "none"}, "notes_on_the_results": {"notes": ["The remaining notes are on the crystal's structure and ground state.", "Its volume ends 7% smaller than in the measured structure from which it began. The calculation leaves out thermal and zero-point expansion."]}, "run_times": {"this_property": ["Our DFT code, r²SCAN+rVV10 single point with Bader charges (68 atoms, 60 k-points): 76 s on 16 vCPUs (Intel Xeon)."]}}